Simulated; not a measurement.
{"formula": "CuHg2GaS4", "space_group": "I-4", "property": "Seebeck coefficient against doping and temperature", "of": {"carriers": "electrons"}, "method": {"name": "Boltzmann equation at a constant relaxation time, on r²SCAN's bands with spin–orbit coupling", "program": "The DFT code and BoltzTraP2 26.3.1", "known_error": "In our tests on six undoped semimetals at 300 K, it had the wrong sign in four, and missed the measured coefficients by 9 to 177 μV/K. In later tests with the DFT code on ScAs and WSi₂, whose bands overlap by over 1 eV, it had the right signs, and missed their small coefficients by up to 7 μV/K. In our tests on 18 doped crystals with gaps under 1 eV in r²SCAN, it missed 76 measured coefficients by 24 μV/K in the median, and nine in ten by under 100."}, "notes": ["BoltzTraP2 interpolated the bands from 215 k-points that symmetry leaves distinct, and misses further points near the edges by about 2 meV.", "The undoped values hang on the gap, and the coefficient above all on the assumption that electrons and holes have the same relaxation time.", "Each mass is that of one parabolic band with as many electrons and the same conductivity or Seebeck coefficient. Those are of the electrons alone, and count the undoped crystal's own among them.", "The values without an axis are for grains of all orientations side by side.", "While one sign of carrier conducts, the coefficient depends on how the relaxation time changes with energy, and not on its length. The second set of values has scattering in proportion to the density of states, which in doped crystals missed measurements by more, nearly always falling short, and sometimes had the wrong sign.", "Doping only moves the Fermi level in the static crystal's bands, which is crude at 10²¹ per cm³. Phonon drag and polarons are left out, and whether the crystal can be so doped or so heated isn't calculated.", "The remaining notes are on the crystal's structure and ground state.", "r²SCAN puts Cu's and Ag's filled d levels too high, so such a compound's gap is typically 0.6 to 1.1 eV too narrow, and can close."], "caution": "Some of these results are doubtful; see the notes after them.", "structure": {"cell": {"a": 5.661, "c": 10.972}, "sites": [["Cu", "2a", 0, 0, 0], ["Hg", "2b", 0, 0, 0.5], ["Hg", "2c", 0, 0.5, 0.25], ["Ga", "2d", 0, 0.5, 0.75], ["S", "8g", 0.2075, 0.2506, 0.8758]], "relaxed_in": "r²SCAN", "starting_structure": "a calculated one from the Alexandria database"}, "values": {"net_doping_per_cm3": [1e+18, 1e+19, 1e+20, 1e+21], "seebeck_coefficient_microvolt_per_K": {"300 K": [-139, -54, null, null], "600 K": [-124, -103, null, null], "900 K": [-95, -110, null, null]}, "seebeck_coefficient_with_scattering_by_density_of_states_microvolt_per_K": {"300 K": [-70, -8, null, null], "600 K": [-79, -27, null, null], "900 K": [-59, -42, null, null]}, "seebeck_coefficient_by_axis_microvolt_per_K": {"a": {"300 K": [-138, -53, null, null], "600 K": [-125, -103, null, null], "900 K": [-97, -110, null, null]}, "c": {"300 K": [-141, -54, null, null], "600 K": [-121, -104, null, null], "900 K": [-91, -108, null, null]}}, "conductivity_over_relaxation_time_1e18_per_ohm_m_s": {"300 K": [0.39, 2.3, null, null], "600 K": [0.86, 2.2, null, null], "900 K": [2.1, 2.8, null, null]}, "conductivity_over_relaxation_time_by_axis_1e18_per_ohm_m_s": {"a": {"300 K": [0.41, 2.5, null, null], "600 K": [0.9, 2.3, null, null], "900 K": [2.2, 2.9, null, null]}, "c": {"300 K": [0.34, 2.1, null, null], "600 K": [0.78, 2.0, null, null], "900 K": [1.9, 2.5, null, null]}}, "undoped_seebeck_coefficient_microvolt_per_K": {"300 K": -215, "600 K": -116, "900 K": -92}, "undoped_seebeck_coefficient_with_scattering_by_density_of_states_microvolt_per_K": {"300 K": -193, "600 K": -88, "900 K": -61}, "undoped_seebeck_coefficient_by_axis_microvolt_per_K": {"a": {"300 K": -217, "600 K": -119, "900 K": -94}, "c": {"300 K": -211, "600 K": -111, "900 K": -88}}, "undoped_conductivity_over_relaxation_time_1e18_per_ohm_m_s": {"300 K": 0.075, "600 K": 0.76, "900 K": 2.0}, "undoped_conductivity_over_relaxation_time_by_axis_1e18_per_ohm_m_s": {"a": {"300 K": 0.079, "600 K": 0.8, "900 K": 2.1}, "c": {"300 K": 0.066, "600 K": 0.69, "900 K": 1.9}}, "undoped_carriers_of_each_sign_per_cm3": {"300 K": 1.6e+17, "600 K": 2.5e+18, "900 K": 9.4e+18}, "fermi_level_above_the_conduction_band_bottom_eV": {"300 K": [0.06, 0.21, null, null], "600 K": [0.08, 0.19, null, null], "900 K": [0.15, 0.2, null, null]}, "conductivity_mass_in_electron_masses": {"300 K": [0.073, 0.12, null, null], "600 K": [0.1, 0.13, null, null], "900 K": [0.14, 0.15, null, null]}, "seebeck_mass_in_electron_masses": {"300 K": [0.056, 0.084, null, null], "600 K": [0.074, 0.09, null, null], "900 K": [0.098, 0.11, null, null]}, "highest_power_factor_over_relaxation_time_1e10_W_per_m_K2_s": {"300 K": 0.76, "600 K": 2.4, "900 K": 5.0}, "doping_at_that_power_factor_per_cm3": {"300 K": 2e+18, "600 K": 2e+19, "900 K": 7e+19}, "seebeck_coefficient_at_that_power_factor_microvolt_per_K": {"300 K": -116, "600 K": -81, "900 K": -76}, "with_a_coefficient_of_at_least_100_microvolt_per_K": {"highest_power_factor_over_relaxation_time_1e10_W_per_m_K2_s": {"600 K": 2.4, "900 K": 4.6}, "doping_at_that_power_factor_per_cm3": {"600 K": 1e+19, "900 K": 3e+19}, "seebeck_coefficient_at_that_power_factor_microvolt_per_K": {"600 K": -101, "900 K": -100}}, "gap_of_these_bands_eV": 0.15}, "ground_state": {"method": "r²SCAN", "program": "dft", "energy_above_hull_meV_per_atom": 17, "magnetic_order": "none"}, "notes_on_the_results": {"notes": ["The undoped crystal's own electrons and holes change the coefficient by 10 μV/K or more up to 10¹⁸ per cm³ at 600 K and up to 10¹⁹ at 900 K, and the second set's often at heavier doping and lower temperature too. Those values hang on the gap, and on giving electrons and holes the same relaxation time. r²SCAN usually makes a gap too narrow. HSE06 gives these bands a gap of 0.97 eV.", "The bands have a gap of 0.15 eV, against a gap of 0.18 eV without spin–orbit coupling. A narrow gap or an overlap can change much with the method, and these results with it.", "Within 0.3 eV of their bottom, the conduction bands have minima at Γ (one valley).", "A null Seebeck coefficient at one doping is where the Fermi level would lie over 0.5 eV beyond the gap, which wasn't calculated.", "The highest power factor is sought among the dopings of 10¹⁷ to 10²¹ per cm³ that give the coefficient the carriers' own sign, and leave the Fermi level within 0.5 eV of the gap. At 600 and 900 K its coefficient is under 100 μV/K in size, so the carriers' own conduction of heat would leave a poor thermoelectric."]}, "run_times": {"this_property": ["r²SCAN+SOC single point with band energies, 4 runs (8 atoms, 5×5×5 k-mesh): from 13 s (bands at 15 k-points) to 30 s (bands at 94 k-points) on 16 vCPUs (AMD EPYC), summing to 91 s.", "BoltzTraP2, band interpolation and Boltzmann transport (8 atoms, 10 bands, 215 irreducible k-points): 12 s on 4 vCPUs (AMD EPYC).", "BoltzTraP2, band interpolation and search for valleys (8 atoms, 10 bands, 215 irreducible k-points): 11 s on 4 vCPUs (AMD EPYC).", "Together these used 26 vCPU-minutes."]}}